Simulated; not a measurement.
{"formula": "CeSb", "space_group": "P4/mmm", "property": "altermagnetism and spin splitting", "method": {"name": "r²SCAN+rVV10", "program": "dft", "known_error": "Its classing of a given order agreed with a second analysis for all 137 antiferromagnets in our tests, so it is as sure as the calculated order and structure."}, "notes": ["The values leave out spin–orbit coupling.", "The remaining notes are on the crystal's structure and ground state.", "A real form can lie above another if it is made at high pressure or temperature. DFT can also misrank two forms, as r²SCAN puts rutile above anatase, and hcp Co above bcc.", "r²SCAN leaves the 4f electron of trivalent Ce at the Fermi level, which can make an insulator a metal. A partly filled 4f shell has several states in r²SCAN, and a calculation can end in one that is up to 0.1 eV per atom above the lowest.", "r²SCAN+rVV10 can give a metal moments that are too large, or that the real one lacks, and can choose the wrong order."], "caution": "The crystal's structure or ground state is in some doubt; see the notes after the results.", "values": {"is_altermagnet": false, "largest_spin_moment_within_a_sphere_μB": 1.21}, "measured": ["Measured on CeSb (magnetically ordered phases, Fm-3m): ordered moment 2 μB (for Ce, quoted from earlier experiments).", "Measured on CeSb (phase not stated): ordered moment 2.1 μB (for Ce, 4.2 K)."], "structure": {"cell": {"a": 4.065, "c": 3.482}, "sites": [["Ce", "1a", 0, 0, 0], ["Sb", "1d", 0.5, 0.5, 0.5]], "relaxed_in": "r²SCAN+rVV10", "starting_structure": "a calculated one from the Materials Project"}, "ground_state": {"method": "r²SCAN+rVV10", "program": "dft", "energy_above_hull_meV_per_atom": 267, "magnetic_order": "antiferromagnetic"}, "notes_on_the_results": {"notes": ["In the calculated order, spins are parallel out to 3.48 Å, and opposed in half of the Ce–Ce pairs at 4.06 Å and in half at 5.35 Å. The real crystal's pattern can be another.", "It isn't an altermagnet, since a translation takes one spin's atoms to the other's, which makes the two spins' bands the same at every k-point. None of the orders that were searched is one.", "The remaining notes are on the crystal's structure and ground state.", "The crystal lies 267 meV per atom above another structure of this formula, one from the Materials Project in space group Fm-3m.", "Spin–orbit coupling takes the ground state's density of states at the Fermi level from 0.74 to 0.90 per eV per atom. So large a change may come from a sharp peak, and is then unreliable."]}}